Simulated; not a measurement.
{"formula": "Ba2CoB6O12", "space_group": "R-3", "property": "surface energy and band edges", "of": {"face": "(0 0 0 1)", "termination": "half a plane of Co, with B3O6 at 1.30 Å beneath it as cut"}, "method": {"name": "r²SCAN+U (U = 2.3 eV on Co) on a slab", "program": "dft"}, "notes": ["The cut leaves half of one plane on each side, and a face that ends in a whole plane can have very different values.", "The cut breaks 6.9 Co–O (2.14 to 2.15 Å) bonds per nm², for the two new faces together.", "The slab is bare and stoichiometric. A learned potential (PET-OMat) chose its cut and starting positions, from which r²SCAN+U relaxed it, with its middle held.", "The remaining notes are on the crystal's structure and ground state.", "In our tests on oxides, the gap in r²SCAN with a U missed measured ones by 0.5 eV on average, and was about as often too wide as too narrow.", "r²SCAN+U can choose the wrong magnetic order, or give one to a crystal that really has none."], "caution": "Some of these results are doubtful; see the notes after them.", "values": {"surface_energy_J_per_m2": null, "ionisation_energy_eV": null, "electron_affinity_eV": null}, "structure": {"cell": {"a": 7.083, "c": 16.632}, "sites": [["Ba", "6c", 0, 0, 0.2105], ["Co", "3a", 0, 0, 0], ["B", "18f", 0.0551, 0.2238, 0.5888], ["O", "18f", 0.0031, 0.7644, 0.0802], ["O", "18f", 0.0522, 0.2149, 0.4107]], "relaxed_in": "r²SCAN+U (U = 2.3 eV on Co)", "starting_structure": "a measured one from the Crystallography Open Database", "slab": {"atoms": 126, "thickness_A": 16.6, "surface_cell": {"a": 7.08, "b": 12.27, "gamma": 89.8}}}, "ground_state": {"method": "r²SCAN+U", "program": "dft", "energy_above_hull_meV_per_atom": 6, "magnetic_order": "ferromagnetic", "kind_of_order_is_decided_in_this_method": false}, "notes_on_the_results": {"notes": ["More than 3.5 Å below the face, neighbouring atoms move 0.5 Å against each other as the slab relaxes, so it may no longer be a piece of this crystal. So its figures are unreliable, and none is given as a value.", "In the slab's middle, the orbitals that have a U started from the crystal's own filling. Near its faces they went on from a thinner slab's, which had started from that too. The free atoms were slightly shaken. Some or all of the outer Co ions ended in another filling than the crystal's. The outer ions' other fillings weren't searched, and one may lie lower.", "The remaining notes are on the crystal's structure and ground state.", "The magnetic order is undecided, since the lowest states are too close to rank with confidence."], "on_the_method": {"known_error": "None applies, since it gives no value."}}, "run_times": {"this_property": ["The learned potential PET-OMat, first guess at the structure, which DFT may not use (21 atoms): 16 s on 4 vCPUs (AMD EPYC).", "The learned potential PET-OMat, screening and relaxations of candidate slabs, 4 runs: from 89 s (at most 96 atoms, 1 face) to 7.2 min (at most 200 atoms, 5 faces) on 16 vCPUs, summing to 19 min.", "r²SCAN+U relaxation in a fixed cell, 9 runs (spin-polarised): from 23 s (21 atoms, 45 k-points, 5 steps) to 8.2 min (84 atoms, 6 k-points, cell with vacuum, 9 steps) on 16 vCPUs (AMD EPYC), summing to 36 min.", "r²SCAN+U single point, 11 runs (spin-polarised): from 11 s (21 atoms, 45 k-points) to 2.4 min (126 atoms, 6 k-points, cell with vacuum) on 16 vCPUs (AMD EPYC), summing to 11 min.", "r²SCAN+U single point with band energies, 3 runs (spin-polarised, cell with vacuum): from 4.7 min (105 atoms, 9 k-points, bands at 20 k-points) to 6.9 min (126 atoms, 6 k-points, bands at 17 k-points) on 16 vCPUs (AMD EPYC), summing to 17 min.", "r²SCAN+U single point with band energies (21 atoms, 3×3×3 k-mesh, bands at 1 k-point, spin-polarised): 10 s on 4 vCPUs (AMD EPYC).", "HSE06 single point with band energies (21 atoms, 3×3×3 k-mesh, bands at 2 k-points, spin-polarised): 60 s on 16 vCPUs (AMD EPYC).", "HSE06 single point, 2 runs (spin-polarised, cell with vacuum): 62 min (84 atoms, 2 k-points) and 1.7 h (63 atoms, 4 k-points) on 16 vCPUs (AMD EPYC).", "Together these used 66 vCPU-hours.", "These runs were for 3 cuts of its faces together."]}}